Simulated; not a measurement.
{"formula": "Zn2WO4", "space_group": "C2/c", "property": "point defect", "of": {"defect": "Zn vacancy"}, "method": {"name": "r²SCAN supercell at one k-point, searched from several starting structures in PBEsol, corrected for its size, and set against HSE06's band edges", "program": "VASP 6.6.1, with our DFT code for the band edges and the permittivity, and pydefect 0.10.1 for the correction"}, "notes": ["Charges from +2 to −2 were calculated, in a supercell of 70 atoms whose images lie 10.2 Å apart. There, at one mean-value k-point, away from Γ, VASP relaxed 30 defect structures with PBEsol, and then, with r²SCAN, the best at each charge that the defect held. A relaxation stops, often at its first step in the second functional, once it is predicted to gain under 4 meV more in the first or 8 meV in the second, and that gain is counted. One that runs out of steps may have up to 50 meV left. The size correction (after Kumagai and Oba) uses a static permittivity of 13 to 31 by axis.", "The remaining notes are on the crystal's structure and ground state.", "The gap in r²SCAN is typically 20 to 30% too narrow, by our tests."], "caution": "Some of these results are doubtful; see the notes after them.", "values": {"host_band_gap_eV": 1.87, "stable_charges": [0, -1, -2], "transition_levels": [{"charges": "0/-1", "above_valence_band_eV": 0.95, "below_conduction_band_eV": 0.92}, {"charges": "-1/-2", "above_valence_band_eV": 1.05, "below_conduction_band_eV": 0.82}], "formation_energy_with_fermi_level_at_valence_band_top_eV": {"0": 1.0, "-1": 1.95, "-2": 3.0}, "formation_energy_with_fermi_level_in_mid_gap_eV": 1.0, "growth_for_these_energies": {"favours_the_defect": "most", "chemical_potentials_from_elements_at_0_K_eV": {"Zn": -0.12}, "in_equilibrium_with": ["the phases into which the crystal would decompose, in its place", "solid ZnO from the Materials Project", "solid Zn₂W₃O₈ from our own calculations", "solid ZnWO₄ from the Materials Project"]}, "opposite_growth": {"chemical_potentials_from_elements_at_0_K_eV": {"Zn": -0.07}, "in_equilibrium_with": ["the phases into which the crystal would decompose, in its place", "elemental W", "solid ZnO from the Materials Project", "solid Zn₂W₃O₈ from our own calculations"], "adds_to_formation_energy_eV": 0.05}, "unpaired_electrons": {"0": 0, "-1": 1, "-2": 0}, "capture_of_a_carrier": {"charge_before": -1, "captures": "hole", "zero_phonon_line_eV": 0.95, "relaxation_energy_eV": 0.22, "mean_phonon_energy_meV": null, "huang_rhys_factor": null, "classical_barrier_to_nonradiative_capture_eV": null, "emission_peak_if_radiative_eV": 0.73, "emission_width_at_300_K_eV": 0.25}}, "structure": {"cell": {"a": 7.924, "b": 10.906, "c": 4.787, "beta": 115.23}, "sites": [["Zn", "8f", 0.1433, 0.1192, 0.4662], ["W", "4e", 0, 0.6029, 0.25], ["O", "8f", 0.1522, 0.4502, 0.1577], ["O", "8f", 0.1512, 0.2948, 0.676]], "relaxed_in": "r²SCAN", "starting_structure": "a calculated one from the Open Quantum Materials Database"}, "ground_state": {"method": "r²SCAN", "program": "our DFT code", "energy_above_hull_meV_per_atom": 92, "magnetic_order": "none"}, "notes_on_the_results": {"notes": ["Aligned by the mean electrostatic potential, HSE06's valence-band top lies 0.14 eV below r²SCAN's, and its conduction-band bottom 0.36 eV above r²SCAN's, whose gap is 1.37 eV with the supercell's settings. These values leave out spin–orbit coupling, which narrows the ground state's gap by 0.05 eV. Unless it is said below, a deep level stays put while those edges move, so its depth changes by that edge's shift.", "At a charge of −2, its 3 nearest O (at first 1.99 to 2.22 Å away) move about 0.1 Å outwards, and its nearest Zn (at first 2.33 Å away) moves about 0.15 Å inwards. At a charge of −1, with one unpaired electron and 50% of the atoms' spin on one W and one Zn, one Zn atom nearby moves 1.5 Å, and then has 2 O at 2.02 to 2.09 Å. At a charge of 0, one Zn atom nearby moves 1.2 Å away from the site, and then has 3 O at 1.82 to 1.88 Å, while one other Zn atom moves 0.9 Å away from the site.", "These energies put the crystal 92 meV per atom above its competing phases of other formulas, so it is taken as level with them, which narrows the chemical potentials' range or fixes them.", "At a charge of −1 the defect can capture a hole from the valence-band top, which frees 0.95 eV. The atoms then rearrange, by 20.2 amu^½ Å in mass-weighted distance, and give 0.22 eV to phonons, so the emission peaks at 0.73 eV. Of that relaxation, 0.16 eV is the correction for the cell's size, mostly for the ions' polarisation beyond it. The motion and its forces are only those within the cell. An atom moves by 1.5 Å or more, so that distance is too long if a like site lies nearer. They relax too little within the cell for the phonons' energy to be told from noise, but by a classical estimate the band is 0.25 eV wide at half its height at 300 K. As it came, that energy is 73 meV, for a Huang–Rhys factor of 3.0, which is only for information. The two states' parabolas cross 0.60 eV up, which is the classical barrier to capture without light. Any error in HSE06's gap passes into these energies. One pair of parabolas doesn't describe so long a move, so the phonons' energy, the Huang–Rhys factor and the barrier can't be trusted. With so little relaxation the barrier can't be told from noise either. In our tests in GaN, this method's emission peaks were 0.15 to 0.9 eV too low.", "At a charge of +2 at least one starting structure didn't settle, or rearranged the whole cell, and is left out. At a charge of 0 or above, the vacancy's holes can bond the anions around it in many ways. So further starting structures brought those anions together, or moved one towards the empty site. The most promising new structures, if any, were also relaxed in r²SCAN, and count where it finds them clearly lower. A still lower one isn't ruled out.", "With the Fermi level at the valence-band top, the formation energy is 5.72 eV at a charge of +2 and 6.29 eV at +1. By these runs those charges are never stable, and in a larger cell the defect may not keep them.", "O₂ is taken as no richer than at 1000 K and 1 bar, and all else is at 0 K. With the Fermi level less than 0.37 eV below the conduction-band bottom its energy is below zero, so it would form until it had pushed the Fermi level back. No growth is in equilibrium with so unstable a crystal. Its own atoms' chemical potentials are on average 0.09 eV higher than those that are used, and one element's may be many times that, which would shift the formation energies, but not the levels.", "The charge −1 is stable by only 0.05 eV, which is within this method's error, so it may not be stable at all. Only the nearest neighbours are listed, so longer bonds may be left out."], "on_the_method": {"known_error": "This sort of defect wasn't checked systematically, but donors' levels deeper than 0.1 eV were 0.4 eV from measured ones on average, and anion vacancies' 0.6 eV; formation energies were 0.5 eV off for Schottky and Frenkel pairs, nearly all in halides, and a like calculation of neutral oxygen vacancies was 0.8 eV off."}}, "run_times": {"this_property": ["Our DFT code, r²SCAN single point (14 atoms, 60 k-points): 7 s on 4 vCPUs (AMD EPYC).", "Our DFT code, HSE06 single point with band energies (14 atoms, 90 k-points, bands at 4 k-points): 2.4 min on 16 vCPUs (AMD EPYC).", "Our DFT code, r²SCAN single point with band energies (14 atoms, 96 k-points, bands at 4 k-points): 11 s on 4 vCPUs (AMD EPYC).", "Our DFT code, r²SCAN DFPT Γ-point phonons, permittivity and Born charges with their ground state (14 atoms, 144 k-points, further k-points of its own for the field's response): 2.7 min on 16 vCPUs (AMD EPYC).", "pydefect, finite-size charge corrections, 28 runs: 2 to 3 s each on 4 vCPUs (AMD EPYC), summing to 69 s.", "Its runs, timed or not, include those on the perfect crystal, and any on an element, but not those behind its hull of competing phases."]}}